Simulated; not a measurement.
{"formula": "La11Pd4Al9", "space_group": "Cmmm", "property": "relaxed structure and formation energy", "method": {"name": "r²SCAN", "program": "dft", "known_error": "On alloys and other crystals with few anions or none in our tests, it missed measured formation enthalpies by 0.05 eV per atom and volumes by 1.5% on average. Its competing phases and elements may have used any of our builds. Put on one zero, their energies agreed within 0.13 meV per atom in nine of ten, but about one magnetic run in fifty ended in another state."}, "notes": ["A learned potential took the relaxation's first steps, and DFT finished it. No distortion of lower symmetry was looked for, except any that an order of spins or orbitals brings, so the crystal may be unstable against one.", "The hull is built from a list of measured and predicted phases of these elements, in the same method. Most of those were relaxed by a learned potential and then loosely by DFT, which in a few left the potential's cell as it was.", "In our tests the cohesive energies of 22 transition metals missed by 0.4 eV per atom on average, and a compound carries its elements' errors in proportion.", "The states at the Fermi level are averaged over about 0.1 eV.", "A label such as La1 counts that element's sites, in the structure's order.", "The formation energy is relative to double hcp La, fcc Pd (ferromagnetic in r²SCAN, unlike the real metal; the moments lower that metal by about 10 meV per Pd atom) and fcc Al.", "Our list of phases has no other structure of this formula, so none was compared."], "values": {"formation_energy_eV_per_atom": -0.583, "energy_above_hull_meV_per_atom": 39, "cohesive_energy_eV_per_atom": 4.42, "band_gap_eV": 0.0, "states_at_fermi_level_per_eV_per_atom": 0.55, "unenhanced_sommerfeld_coefficient_mJ_per_K2_per_mol_of_atoms": 1.29, "density_g_per_cm3": 5.87, "volume_Å3_per_atom": 25.9, "magnetic_order": "none", "dimensions_of_bonding": 3, "is_polar": false, "nearest_neighbours_Å": {"Al–Al": 2.84, "Pd–Al": 2.85, "La–Pd": 2.97, "La–Al": 3.3}, "neighbours": {"La1": "8 Al at 3.30 Å and 4 La (2 at 3.58 and 2 at 3.89 Å) [distorted cuboctahedron]", "La2": "4 Pd at 3.01 Å, 6 Al (4 at 3.35 and 2 at 3.40 Å) and 6 La (2 at 3.89, 2 at 3.94 and 2 at 4.02 Å)", "La3": "8 Al (4 at 3.34 and 4 at 3.62 Å) and 5 La (2 at 3.44, 1 at 3.58 and 2 at 3.89 Å)", "La4": "4 Pd at 3.08 Å, 6 Al (4 at 3.31 and 2 at 3.39 Å) and 6 La (2 at 3.89, 2 at 3.94 and 2 at 4.02 Å)", "La5": "2 Pd at 2.97 Å, 6 La (2 at 3.23 to 3.44 and 4 at 3.89 to 4.02 Å) and 6 Al (2 at 3.31, 2 at 3.34 and 2 at 3.45 Å)", "Pd": "3 Al (1 at 2.85, 1 at 2.94 and 1 at 3.23 Å) and 6 La (2 at 2.97, 2 at 3.01 and 2 at 3.08 Å)", "Al1": "4 Pd at 3.23 Å and 8 La (4 at 3.39 and 4 at 3.40 Å)", "Al2 and Al3": "1 Al at 2.84 to 2.96 Å, 1 Pd at 2.85 to 2.94 Å and 8 La at 3.30 to 3.62 Å"}, "shortest_distances_of_other_pairs_Å": {"Pd–Pd": 3.89}, "lowest_mixture_of_other_formulas": [{"formula": "LaAl", "space_group": "Cmcm", "share_of_atoms": 0.583, "formation_energy_eV_per_atom": -0.466, "structure_is_from": "the Materials Project"}, {"formula": "LaPdAl", "space_group": "Pnma", "share_of_atoms": 0.25, "formation_energy_eV_per_atom": -0.838, "structure_is_by_analogy": true}, {"formula": "LaPd", "space_group": "Cmcm", "share_of_atoms": 0.167, "formation_energy_eV_per_atom": -0.844, "structure_is_from": "the Materials Project"}], "energy_above_that_mixture_meV_per_atom": 39}, "structure": {"cell": {"a": 14.593, "b": 21.88, "c": 3.893}, "sites": [["La", "2a", 0, 0, 0], ["La", "4g", 0.309, 0, 0], ["La", "4i", 0, 0.1637, 0], ["La", "4i", 0, 0.3729, 0], ["La", "8p", 0.2349, 0.177, 0], ["Pd", "8q", 0.1593, 0.3974, 0.5], ["Al", "2c", 0.5, 0, 0.5], ["Al", "8q", 0.0972, 0.2694, 0.5], ["Al", "8q", 0.1523, 0.0677, 0.5]], "relaxed_in": "r²SCAN", "before_relaxation": {"source": "a guess, made by putting other elements into a known structure and scaling its cell", "space_group": "Cmmm", "cell": {"a": 14.793, "b": 22.091, "c": 3.758}, "sites": [["La", "2a", 0, 0, 0], ["La", "4g", 0.3097, 0, 0], ["La", "4i", 0, 0.1619, 0], ["La", "4i", 0, 0.373, 0], ["La", "8p", 0.2406, 0.1739, 0], ["Pd", "8q", 0.1546, 0.3986, 0.5], ["Al", "2c", 0.5, 0, 0.5], ["Al", "8q", 0.1015, 0.2656, 0.5], ["Al", "8q", 0.1484, 0.0701, 0.5]]}}, "notes_on_the_results": {"notes": ["No lower state came from starting with parallel or opposed spins."]}, "run_times": {"relaxation_and_ground_state": ["The learned potential PET-MAD, first guess at the structure, which DFT may not use (24 atoms): 15 s on 4 vCPUs (AMD EPYC).", "r²SCAN single point (24 atoms, 24 k-points, spin-polarised): 86 s on 4 vCPUs (Intel Xeon).", "r²SCAN single point, 12 runs: from 9 s (24 atoms, 90 k-points, light settings) to 47 s (48 atoms, 45 k-points, spin-polarised, light settings) on 16 vCPUs, summing to 4.6 min.", "r²SCAN relaxation (24 atoms, 64 k-points, 6 steps): 30 s on 16 vCPUs (Intel Xeon).", "r²SCAN single point with band energies (24 atoms, 90 k-points, bands at 94 k-points): 73 s on 16 vCPUs (Intel Xeon).", "Together these used 1.8 vCPU-hours."]}}